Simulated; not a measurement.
{"series": "A molecule breaks one of a surface atom's bonds (the etchant: H₂O; the proton's relay: H₂O; the atom's end groups: (NH₂); the atom's bonds to the solid: 3; the kind of bond: one to the solid)", "what_changes": "the surface and its site, and where an atom has unlike bonds the one that breaks", "about": "These values are gathered from the members' own records, and the series may have further members that aren't given here. A pair of members is compared in the methods that have both. The methods disagree on it if two put it in opposite orders, each by more than any stated margin, and it's otherwise too close to tell if one is within that margin. Signs are counted likewise. A percentage is null where the mean size is within the margin. Agreement between methods doesn't show that they're right.", "quantities": [{"quantity": "the barrier from the lowest earlier minimum on the surface to the saddle, in eV", "methods_and_checks": [{"for": ["Si(100)-(2×1), with one NH₂ and one H on each dimer, and every NH₂ on the same side of the row; site 1; (*Si)₂(*SiH)Si(NH₂); bond to *Si (a back bond)"], "about": "Plane-wave PAW DFT on slabs in VASP 6.6.1, with no zero-point terms. A learned potential proposed the structures, r²SCAN+rVV10 converged them, and any other method is a single point on those. Where 17 saddles from the same search were set against experiments, mostly for small molecules on silicon and metals, r²SCAN+rVV10's energy from the gas was off by 0.38 eV on average (70% of their mean size), and too low in 16. Against seven measured activation energies of eliminations from silanes, halodisilanes and germanes in the gas, r²SCAN+rVV10 with zero-point terms was off by 0.18 eV on average (8%), and missed our mark on the changes between like reactions (0.28 eV off, or about 100% of their mean size). On those molecules ωB97M-V (7%) and CCSD(T) (5%) met our marks. The highest step of one atom's removal didn't predict the measured activation energies of eight whole etches of Si and SiO₂, and missed our mark. Three of those, all by halogens or their atoms, had a stage for which no path to a stable product was found, and the other five were off by 0.8 eV on average (about 80%). These checks, and any counts of repeated searches, are from calculations in our DFT code, another code. The quickest 26 of 28 steps that were searched afresh in both codes had the same sort of outcome, though in one a search found only a part of the path. Their r²SCAN+rVV10 barriers and other energies differed by a mean 0.018 eV (under 2%), and by at most 0.05 eV but for two reaction energies (0.13 and 0.28 eV), whose searches probably found different products. The other 2 weren't compared. RPBE has no dispersion term, so can put a state that dispersion binds, as it does a large adsorbed molecule, far too high. The methods' agreement is therefore also counted without it. A value “on a cluster” is a hybrid's on the slab, corrected to the named method on a cluster that is cut from it, and so isn't independent of that hybrid's."}, {"for": ["Si(100)-(2×1), with one NH₂ and one H on each dimer, and every NH₂ on the same side of the row; site 1; (*Si)₂(*SiH)Si(NH₂); bond to *SiH (a dimer bond)"], "about": "Plane-wave PAW DFT on slabs in VASP 6.6.1, with no zero-point terms. A learned potential proposed the structures, r²SCAN+rVV10 converged them, and any other method is a single point on those. Where 17 saddles from the same search were set against experiments, mostly for small molecules on silicon and metals, r²SCAN+rVV10's energy from the gas was off by 0.38 eV on average (70% of their mean size), and too low in 16. Against seven measured activation energies of eliminations from silanes, halodisilanes and germanes in the gas, r²SCAN+rVV10 with zero-point terms was off by 0.18 eV on average (8%), and missed our mark on the changes between like reactions (0.28 eV off, or about 100% of their mean size). On those molecules ωB97M-V (7%) and CCSD(T) (5%) met our marks. The highest step of one atom's removal didn't predict the measured activation energies of eight whole etches of Si and SiO₂, and missed our mark. Three of those, all by halogens or their atoms, had a stage for which no path to a stable product was found, and the other five were off by 0.8 eV on average (about 80%). These checks, and any counts of repeated searches, are from calculations in our DFT code, another code. The quickest 26 of 28 steps that were searched afresh in both codes had the same sort of outcome, though in one a search found only a part of the path. Their r²SCAN+rVV10 barriers and other energies differed by a mean 0.018 eV (under 2%), and by at most 0.05 eV but for two reaction energies (0.13 and 0.28 eV), whose searches probably found different products. The other 2 weren't compared. RPBE has no dispersion term, so can put a state that dispersion binds, as it does a large adsorbed molecule, far too high. The methods' agreement is therefore also counted without it."}], "members": [{"member": "Si(100)-(2×1), with one NH₂ and one H on each dimer, and every NH₂ on the same side of the row; site 1; (*Si)₂(*SiH)Si(NH₂); bond to *Si (a back bond)", "r²SCAN+rVV10": 1.84, "HSE06-D3(BJ)": 1.95, "rev-vdW-DF2": 1.77, "RPBE": 2.16, "ωB97M-V on a cluster": 2.01}, {"member": "Si(100)-(2×1), with one NH₂ and one H on each dimer, and every NH₂ on the same side of the row; site 1; (*Si)₂(*SiH)Si(NH₂); bond to *SiH (a dimer bond)", "note": "A proton is held on the way by the surface's own N, so the surface helps this path as a base or a relay would. ", "r²SCAN+rVV10": 1.16, "HSE06-D3(BJ)": 1.35, "rev-vdW-DF2": 1.09, "RPBE": 1.43}], "agreement": {"margin": 0.03, "all methods but RPBE and ωB97M-V on a cluster": {"on_each_member's_sign": {"agree": 2, "disagree": 0}, "on_each_pair's_order": {"agree": 1, "disagree": 0}}, "all methods": {"on_each_member's_sign": {"agree": 2, "disagree": 0}, "on_each_pair's_order": {"agree": 1, "disagree": 0}}, "HSE06-D3(BJ) against r²SCAN+rVV10": {"on_each_member's_sign": {"agree": 2, "disagree": 0}, "on_each_pair's_order": {"agree": 1, "disagree": 0}, "mean_difference": 0.15, "mean_absolute_difference_as_percent_of_the_mean_size": 10.0, "mean_absolute_difference_in_changes_between_members_as_percent_of_their_mean_size": 11.8}, "rev-vdW-DF2 against r²SCAN+rVV10": {"on_each_member's_sign": {"agree": 2, "disagree": 0}, "on_each_pair's_order": {"agree": 1, "disagree": 0}, "mean_difference": -0.07, "mean_absolute_difference_as_percent_of_the_mean_size": 4.7, "mean_absolute_difference_in_changes_between_members_as_percent_of_their_mean_size": 0.0}, "RPBE against r²SCAN+rVV10": {"on_each_member's_sign": {"agree": 2, "disagree": 0}, "on_each_pair's_order": {"agree": 1, "disagree": 0}, "mean_difference": 0.295, "mean_absolute_difference_as_percent_of_the_mean_size": 19.7, "mean_absolute_difference_in_changes_between_members_as_percent_of_their_mean_size": 7.4}}}, {"quantity": "the largest rise on the whole way from the reactants to the products, any desorption included, in eV", "methods_and_checks": [{"for": ["Si(100)-(2×1), with one NH₂ and one H on each dimer, and every NH₂ on the same side of the row; site 1; (*Si)₂(*SiH)Si(NH₂); bond to *Si (a back bond)"], "about": "Plane-wave PAW DFT on slabs in VASP 6.6.1, with no zero-point terms. A learned potential proposed the structures, r²SCAN+rVV10 converged them, and any other method is a single point on those. Where 17 saddles from the same search were set against experiments, mostly for small molecules on silicon and metals, r²SCAN+rVV10's energy from the gas was off by 0.38 eV on average (70% of their mean size), and too low in 16. Against seven measured activation energies of eliminations from silanes, halodisilanes and germanes in the gas, r²SCAN+rVV10 with zero-point terms was off by 0.18 eV on average (8%), and missed our mark on the changes between like reactions (0.28 eV off, or about 100% of their mean size). On those molecules ωB97M-V (7%) and CCSD(T) (5%) met our marks. The highest step of one atom's removal didn't predict the measured activation energies of eight whole etches of Si and SiO₂, and missed our mark. Three of those, all by halogens or their atoms, had a stage for which no path to a stable product was found, and the other five were off by 0.8 eV on average (about 80%). These checks, and any counts of repeated searches, are from calculations in our DFT code, another code. The quickest 26 of 28 steps that were searched afresh in both codes had the same sort of outcome, though in one a search found only a part of the path. Their r²SCAN+rVV10 barriers and other energies differed by a mean 0.018 eV (under 2%), and by at most 0.05 eV but for two reaction energies (0.13 and 0.28 eV), whose searches probably found different products. The other 2 weren't compared. RPBE has no dispersion term, so can put a state that dispersion binds, as it does a large adsorbed molecule, far too high. The methods' agreement is therefore also counted without it. A value “on a cluster” is a hybrid's on the slab, corrected to the named method on a cluster that is cut from it, and so isn't independent of that hybrid's."}, {"for": ["Si(100)-(2×1), with one NH₂ and one H on each dimer, and every NH₂ on the same side of the row; site 1; (*Si)₂(*SiH)Si(NH₂); bond to *SiH (a dimer bond)"], "about": "Plane-wave PAW DFT on slabs in VASP 6.6.1, with no zero-point terms. A learned potential proposed the structures, r²SCAN+rVV10 converged them, and any other method is a single point on those. Where 17 saddles from the same search were set against experiments, mostly for small molecules on silicon and metals, r²SCAN+rVV10's energy from the gas was off by 0.38 eV on average (70% of their mean size), and too low in 16. Against seven measured activation energies of eliminations from silanes, halodisilanes and germanes in the gas, r²SCAN+rVV10 with zero-point terms was off by 0.18 eV on average (8%), and missed our mark on the changes between like reactions (0.28 eV off, or about 100% of their mean size). On those molecules ωB97M-V (7%) and CCSD(T) (5%) met our marks. The highest step of one atom's removal didn't predict the measured activation energies of eight whole etches of Si and SiO₂, and missed our mark. Three of those, all by halogens or their atoms, had a stage for which no path to a stable product was found, and the other five were off by 0.8 eV on average (about 80%). These checks, and any counts of repeated searches, are from calculations in our DFT code, another code. The quickest 26 of 28 steps that were searched afresh in both codes had the same sort of outcome, though in one a search found only a part of the path. Their r²SCAN+rVV10 barriers and other energies differed by a mean 0.018 eV (under 2%), and by at most 0.05 eV but for two reaction energies (0.13 and 0.28 eV), whose searches probably found different products. The other 2 weren't compared. RPBE has no dispersion term, so can put a state that dispersion binds, as it does a large adsorbed molecule, far too high. The methods' agreement is therefore also counted without it."}], "members": [{"member": "Si(100)-(2×1), with one NH₂ and one H on each dimer, and every NH₂ on the same side of the row; site 1; (*Si)₂(*SiH)Si(NH₂); bond to *Si (a back bond)", "r²SCAN+rVV10": 1.84, "HSE06-D3(BJ)": 1.95, "rev-vdW-DF2": 1.77, "RPBE": 2.16, "ωB97M-V on a cluster": 2.01}, {"member": "Si(100)-(2×1), with one NH₂ and one H on each dimer, and every NH₂ on the same side of the row; site 1; (*Si)₂(*SiH)Si(NH₂); bond to *SiH (a dimer bond)", "note": "A proton is held on the way by the surface's own N, so the surface helps this path as a base or a relay would. ", "r²SCAN+rVV10": 1.16, "HSE06-D3(BJ)": 1.35, "rev-vdW-DF2": 1.09, "RPBE": 1.43}], "agreement": {"margin": 0.03, "all methods but RPBE and ωB97M-V on a cluster": {"on_each_member's_sign": {"agree": 2, "disagree": 0}, "on_each_pair's_order": {"agree": 1, "disagree": 0}}, "all methods": {"on_each_member's_sign": {"agree": 2, "disagree": 0}, "on_each_pair's_order": {"agree": 1, "disagree": 0}}, "HSE06-D3(BJ) against r²SCAN+rVV10": {"on_each_member's_sign": {"agree": 2, "disagree": 0}, "on_each_pair's_order": {"agree": 1, "disagree": 0}, "mean_difference": 0.15, "mean_absolute_difference_as_percent_of_the_mean_size": 10.0, "mean_absolute_difference_in_changes_between_members_as_percent_of_their_mean_size": 11.8}, "rev-vdW-DF2 against r²SCAN+rVV10": {"on_each_member's_sign": {"agree": 2, "disagree": 0}, "on_each_pair's_order": {"agree": 1, "disagree": 0}, "mean_difference": -0.07, "mean_absolute_difference_as_percent_of_the_mean_size": 4.7, "mean_absolute_difference_in_changes_between_members_as_percent_of_their_mean_size": 0.0}, "RPBE against r²SCAN+rVV10": {"on_each_member's_sign": {"agree": 2, "disagree": 0}, "on_each_pair's_order": {"agree": 1, "disagree": 0}, "mean_difference": 0.295, "mean_absolute_difference_as_percent_of_the_mean_size": 19.7, "mean_absolute_difference_in_changes_between_members_as_percent_of_their_mean_size": 7.4}}}, {"quantity": "the saddle's energy from the gas, in eV", "methods_and_checks": [{"for": ["Si(100)-(2×1), with one NH₂ and one H on each dimer, and every NH₂ on the same side of the row; site 1; (*Si)₂(*SiH)Si(NH₂); bond to *Si (a back bond)"], "about": "Plane-wave PAW DFT on slabs in VASP 6.6.1, with no zero-point terms. A learned potential proposed the structures, r²SCAN+rVV10 converged them, and any other method is a single point on those. Where 17 saddles from the same search were set against experiments, mostly for small molecules on silicon and metals, r²SCAN+rVV10's energy from the gas was off by 0.38 eV on average (70% of their mean size), and too low in 16. Against seven measured activation energies of eliminations from silanes, halodisilanes and germanes in the gas, r²SCAN+rVV10 with zero-point terms was off by 0.18 eV on average (8%), and missed our mark on the changes between like reactions (0.28 eV off, or about 100% of their mean size). On those molecules ωB97M-V (7%) and CCSD(T) (5%) met our marks. The highest step of one atom's removal didn't predict the measured activation energies of eight whole etches of Si and SiO₂, and missed our mark. Three of those, all by halogens or their atoms, had a stage for which no path to a stable product was found, and the other five were off by 0.8 eV on average (about 80%). These checks, and any counts of repeated searches, are from calculations in our DFT code, another code. The quickest 26 of 28 steps that were searched afresh in both codes had the same sort of outcome, though in one a search found only a part of the path. Their r²SCAN+rVV10 barriers and other energies differed by a mean 0.018 eV (under 2%), and by at most 0.05 eV but for two reaction energies (0.13 and 0.28 eV), whose searches probably found different products. The other 2 weren't compared. RPBE has no dispersion term, so can put a state that dispersion binds, as it does a large adsorbed molecule, far too high. The methods' agreement is therefore also counted without it. A value “on a cluster” is a hybrid's on the slab, corrected to the named method on a cluster that is cut from it, and so isn't independent of that hybrid's."}, {"for": ["Si(100)-(2×1), with one NH₂ and one H on each dimer, and every NH₂ on the same side of the row; site 1; (*Si)₂(*SiH)Si(NH₂); bond to *SiH (a dimer bond)"], "about": "Plane-wave PAW DFT on slabs in VASP 6.6.1, with no zero-point terms. A learned potential proposed the structures, r²SCAN+rVV10 converged them, and any other method is a single point on those. Where 17 saddles from the same search were set against experiments, mostly for small molecules on silicon and metals, r²SCAN+rVV10's energy from the gas was off by 0.38 eV on average (70% of their mean size), and too low in 16. Against seven measured activation energies of eliminations from silanes, halodisilanes and germanes in the gas, r²SCAN+rVV10 with zero-point terms was off by 0.18 eV on average (8%), and missed our mark on the changes between like reactions (0.28 eV off, or about 100% of their mean size). On those molecules ωB97M-V (7%) and CCSD(T) (5%) met our marks. The highest step of one atom's removal didn't predict the measured activation energies of eight whole etches of Si and SiO₂, and missed our mark. Three of those, all by halogens or their atoms, had a stage for which no path to a stable product was found, and the other five were off by 0.8 eV on average (about 80%). These checks, and any counts of repeated searches, are from calculations in our DFT code, another code. The quickest 26 of 28 steps that were searched afresh in both codes had the same sort of outcome, though in one a search found only a part of the path. Their r²SCAN+rVV10 barriers and other energies differed by a mean 0.018 eV (under 2%), and by at most 0.05 eV but for two reaction energies (0.13 and 0.28 eV), whose searches probably found different products. The other 2 weren't compared. RPBE has no dispersion term, so can put a state that dispersion binds, as it does a large adsorbed molecule, far too high. The methods' agreement is therefore also counted without it."}], "members": [{"member": "Si(100)-(2×1), with one NH₂ and one H on each dimer, and every NH₂ on the same side of the row; site 1; (*Si)₂(*SiH)Si(NH₂); bond to *Si (a back bond)", "r²SCAN+rVV10": 0.66, "HSE06-D3(BJ)": 0.85, "rev-vdW-DF2": 0.67, "RPBE": 1.86, "ωB97M-V on a cluster": 0.94}, {"member": "Si(100)-(2×1), with one NH₂ and one H on each dimer, and every NH₂ on the same side of the row; site 1; (*Si)₂(*SiH)Si(NH₂); bond to *SiH (a dimer bond)", "note": "A proton is held on the way by the surface's own N, so the surface helps this path as a base or a relay would. ", "r²SCAN+rVV10": 0.0, "HSE06-D3(BJ)": 0.26, "rev-vdW-DF2": -0.01, "RPBE": 1.07}], "agreement": {"margin": 0.03, "all methods but RPBE and ωB97M-V on a cluster": {"on_each_member's_sign": {"agree": 1, "disagree": 0, "too_close_to_tell": 1}, "on_each_pair's_order": {"agree": 1, "disagree": 0}}, "all methods": {"on_each_member's_sign": {"agree": 1, "disagree": 0, "too_close_to_tell": 1}, "on_each_pair's_order": {"agree": 1, "disagree": 0}}, "HSE06-D3(BJ) against r²SCAN+rVV10": {"on_each_member's_sign": {"agree": 1, "disagree": 0, "too_close_to_tell": 1}, "on_each_pair's_order": {"agree": 1, "disagree": 0}, "mean_difference": 0.225, "mean_absolute_difference_as_percent_of_the_mean_size": 68.2, "mean_absolute_difference_in_changes_between_members_as_percent_of_their_mean_size": 10.6}, "rev-vdW-DF2 against r²SCAN+rVV10": {"on_each_member's_sign": {"agree": 1, "disagree": 0, "too_close_to_tell": 1}, "on_each_pair's_order": {"agree": 1, "disagree": 0}, "mean_difference": 0.0, "mean_absolute_difference_as_percent_of_the_mean_size": 3.0, "mean_absolute_difference_in_changes_between_members_as_percent_of_their_mean_size": 3.0}, "RPBE against r²SCAN+rVV10": {"on_each_member's_sign": {"agree": 1, "disagree": 0, "too_close_to_tell": 1}, "on_each_pair's_order": {"agree": 1, "disagree": 0}, "mean_difference": 1.14, "mean_absolute_difference_as_percent_of_the_mean_size": 343.9, "mean_absolute_difference_in_changes_between_members_as_percent_of_their_mean_size": 19.7}}}, {"quantity": "the adsorption energy, in eV", "methods_and_checks": [{"for": ["Si(100)-(2×1), with one NH₂ and one H on each dimer, and every NH₂ on the same side of the row; site 1; (*Si)₂(*SiH)Si(NH₂); bond to *Si (a back bond)"], "about": "Plane-wave PAW DFT on slabs in VASP 6.6.1, with no zero-point terms. A learned potential proposed the structures, r²SCAN+rVV10 converged them, and any other method is a single point on those. Where 17 saddles from the same search were set against experiments, mostly for small molecules on silicon and metals, r²SCAN+rVV10's energy from the gas was off by 0.38 eV on average (70% of their mean size), and too low in 16. Against seven measured activation energies of eliminations from silanes, halodisilanes and germanes in the gas, r²SCAN+rVV10 with zero-point terms was off by 0.18 eV on average (8%), and missed our mark on the changes between like reactions (0.28 eV off, or about 100% of their mean size). On those molecules ωB97M-V (7%) and CCSD(T) (5%) met our marks. The highest step of one atom's removal didn't predict the measured activation energies of eight whole etches of Si and SiO₂, and missed our mark. Three of those, all by halogens or their atoms, had a stage for which no path to a stable product was found, and the other five were off by 0.8 eV on average (about 80%). These checks, and any counts of repeated searches, are from calculations in our DFT code, another code. The quickest 26 of 28 steps that were searched afresh in both codes had the same sort of outcome, though in one a search found only a part of the path. Their r²SCAN+rVV10 barriers and other energies differed by a mean 0.018 eV (under 2%), and by at most 0.05 eV but for two reaction energies (0.13 and 0.28 eV), whose searches probably found different products. The other 2 weren't compared. RPBE has no dispersion term, so can put a state that dispersion binds, as it does a large adsorbed molecule, far too high. The methods' agreement is therefore also counted without it. A value “on a cluster” is a hybrid's on the slab, corrected to the named method on a cluster that is cut from it, and so isn't independent of that hybrid's."}, {"for": ["Si(100)-(2×1), with one NH₂ and one H on each dimer, and every NH₂ on the same side of the row; site 1; (*Si)₂(*SiH)Si(NH₂); bond to *SiH (a dimer bond)"], "about": "Plane-wave PAW DFT on slabs in VASP 6.6.1, with no zero-point terms. A learned potential proposed the structures, r²SCAN+rVV10 converged them, and any other method is a single point on those. Where 17 saddles from the same search were set against experiments, mostly for small molecules on silicon and metals, r²SCAN+rVV10's energy from the gas was off by 0.38 eV on average (70% of their mean size), and too low in 16. Against seven measured activation energies of eliminations from silanes, halodisilanes and germanes in the gas, r²SCAN+rVV10 with zero-point terms was off by 0.18 eV on average (8%), and missed our mark on the changes between like reactions (0.28 eV off, or about 100% of their mean size). On those molecules ωB97M-V (7%) and CCSD(T) (5%) met our marks. The highest step of one atom's removal didn't predict the measured activation energies of eight whole etches of Si and SiO₂, and missed our mark. Three of those, all by halogens or their atoms, had a stage for which no path to a stable product was found, and the other five were off by 0.8 eV on average (about 80%). These checks, and any counts of repeated searches, are from calculations in our DFT code, another code. The quickest 26 of 28 steps that were searched afresh in both codes had the same sort of outcome, though in one a search found only a part of the path. Their r²SCAN+rVV10 barriers and other energies differed by a mean 0.018 eV (under 2%), and by at most 0.05 eV but for two reaction energies (0.13 and 0.28 eV), whose searches probably found different products. The other 2 weren't compared. RPBE has no dispersion term, so can put a state that dispersion binds, as it does a large adsorbed molecule, far too high. The methods' agreement is therefore also counted without it."}], "members": [{"member": "Si(100)-(2×1), with one NH₂ and one H on each dimer, and every NH₂ on the same side of the row; site 1; (*Si)₂(*SiH)Si(NH₂); bond to *Si (a back bond)", "r²SCAN+rVV10": -1.17, "HSE06-D3(BJ)": -1.1, "rev-vdW-DF2": -1.1, "RPBE": -0.3, "ωB97M-V on a cluster": -1.07}, {"member": "Si(100)-(2×1), with one NH₂ and one H on each dimer, and every NH₂ on the same side of the row; site 1; (*Si)₂(*SiH)Si(NH₂); bond to *SiH (a dimer bond)", "r²SCAN+rVV10": -1.16, "HSE06-D3(BJ)": -1.09, "rev-vdW-DF2": -1.1, "RPBE": -0.36}], "agreement": {"margin": 0.03, "all methods but RPBE and ωB97M-V on a cluster": {"on_each_member's_sign": {"agree": 2, "disagree": 0}, "on_each_pair's_order": {"agree": 0, "disagree": 0, "too_close_to_tell": 1}}, "all methods": {"on_each_member's_sign": {"agree": 2, "disagree": 0}, "on_each_pair's_order": {"agree": 0, "disagree": 0, "too_close_to_tell": 1}}, "HSE06-D3(BJ) against r²SCAN+rVV10": {"on_each_member's_sign": {"agree": 2, "disagree": 0}, "on_each_pair's_order": {"agree": 0, "disagree": 0, "too_close_to_tell": 1}, "mean_difference": 0.07, "mean_absolute_difference_as_percent_of_the_mean_size": 6.0, "mean_absolute_difference_in_changes_between_members_as_percent_of_their_mean_size": null}, "rev-vdW-DF2 against r²SCAN+rVV10": {"on_each_member's_sign": {"agree": 2, "disagree": 0}, "on_each_pair's_order": {"agree": 0, "disagree": 0, "too_close_to_tell": 1}, "mean_difference": 0.065, "mean_absolute_difference_as_percent_of_the_mean_size": 5.6, "mean_absolute_difference_in_changes_between_members_as_percent_of_their_mean_size": null}, "RPBE against r²SCAN+rVV10": {"on_each_member's_sign": {"agree": 2, "disagree": 0}, "on_each_pair's_order": {"agree": 0, "disagree": 0, "too_close_to_tell": 1}, "mean_difference": 0.835, "mean_absolute_difference_as_percent_of_the_mean_size": 71.7, "mean_absolute_difference_in_changes_between_members_as_percent_of_their_mean_size": null}}}, {"quantity": "the reaction energy, in eV", "methods_and_checks": [{"for": ["Si(100)-(2×1), with one NH₂ and one H on each dimer, and every NH₂ on the same side of the row; site 1; (*Si)₂(*SiH)Si(NH₂); bond to *Si (a back bond)"], "about": "Plane-wave PAW DFT on slabs in VASP 6.6.1, with no zero-point terms. A learned potential proposed the structures, r²SCAN+rVV10 converged them, and any other method is a single point on those. Where 17 saddles from the same search were set against experiments, mostly for small molecules on silicon and metals, r²SCAN+rVV10's energy from the gas was off by 0.38 eV on average (70% of their mean size), and too low in 16. Against seven measured activation energies of eliminations from silanes, halodisilanes and germanes in the gas, r²SCAN+rVV10 with zero-point terms was off by 0.18 eV on average (8%), and missed our mark on the changes between like reactions (0.28 eV off, or about 100% of their mean size). On those molecules ωB97M-V (7%) and CCSD(T) (5%) met our marks. The highest step of one atom's removal didn't predict the measured activation energies of eight whole etches of Si and SiO₂, and missed our mark. Three of those, all by halogens or their atoms, had a stage for which no path to a stable product was found, and the other five were off by 0.8 eV on average (about 80%). These checks, and any counts of repeated searches, are from calculations in our DFT code, another code. The quickest 26 of 28 steps that were searched afresh in both codes had the same sort of outcome, though in one a search found only a part of the path. Their r²SCAN+rVV10 barriers and other energies differed by a mean 0.018 eV (under 2%), and by at most 0.05 eV but for two reaction energies (0.13 and 0.28 eV), whose searches probably found different products. The other 2 weren't compared. RPBE has no dispersion term, so can put a state that dispersion binds, as it does a large adsorbed molecule, far too high. The methods' agreement is therefore also counted without it. A value “on a cluster” is a hybrid's on the slab, corrected to the named method on a cluster that is cut from it, and so isn't independent of that hybrid's."}, {"for": ["Si(100)-(2×1), with one NH₂ and one H on each dimer, and every NH₂ on the same side of the row; site 1; (*Si)₂(*SiH)Si(NH₂); bond to *SiH (a dimer bond)"], "about": "Plane-wave PAW DFT on slabs in VASP 6.6.1, with no zero-point terms. A learned potential proposed the structures, r²SCAN+rVV10 converged them, and any other method is a single point on those. Where 17 saddles from the same search were set against experiments, mostly for small molecules on silicon and metals, r²SCAN+rVV10's energy from the gas was off by 0.38 eV on average (70% of their mean size), and too low in 16. Against seven measured activation energies of eliminations from silanes, halodisilanes and germanes in the gas, r²SCAN+rVV10 with zero-point terms was off by 0.18 eV on average (8%), and missed our mark on the changes between like reactions (0.28 eV off, or about 100% of their mean size). On those molecules ωB97M-V (7%) and CCSD(T) (5%) met our marks. The highest step of one atom's removal didn't predict the measured activation energies of eight whole etches of Si and SiO₂, and missed our mark. Three of those, all by halogens or their atoms, had a stage for which no path to a stable product was found, and the other five were off by 0.8 eV on average (about 80%). These checks, and any counts of repeated searches, are from calculations in our DFT code, another code. The quickest 26 of 28 steps that were searched afresh in both codes had the same sort of outcome, though in one a search found only a part of the path. Their r²SCAN+rVV10 barriers and other energies differed by a mean 0.018 eV (under 2%), and by at most 0.05 eV but for two reaction energies (0.13 and 0.28 eV), whose searches probably found different products. The other 2 weren't compared. RPBE has no dispersion term, so can put a state that dispersion binds, as it does a large adsorbed molecule, far too high. The methods' agreement is therefore also counted without it."}], "members": [{"member": "Si(100)-(2×1), with one NH₂ and one H on each dimer, and every NH₂ on the same side of the row; site 1; (*Si)₂(*SiH)Si(NH₂); bond to *Si (a back bond)", "note": "It's to the lowest product found, which is at another bond or site than the path. The path's own is -0.39 eV in r²SCAN+rVV10.", "r²SCAN+rVV10": -0.53, "HSE06-D3(BJ)": -0.33, "rev-vdW-DF2": -0.43, "RPBE": 0.15}, {"member": "Si(100)-(2×1), with one NH₂ and one H on each dimer, and every NH₂ on the same side of the row; site 1; (*Si)₂(*SiH)Si(NH₂); bond to *SiH (a dimer bond)", "r²SCAN+rVV10": -1.05, "HSE06-D3(BJ)": -0.9, "rev-vdW-DF2": -0.9, "RPBE": -0.25}], "agreement": {"margin": 0.03, "all methods but RPBE": {"on_each_member's_sign": {"agree": 2, "disagree": 0}, "on_each_pair's_order": {"agree": 1, "disagree": 0}}, "all methods": {"on_each_member's_sign": {"agree": 1, "disagree": 1}, "on_each_pair's_order": {"agree": 1, "disagree": 0}}, "HSE06-D3(BJ) against r²SCAN+rVV10": {"on_each_member's_sign": {"agree": 2, "disagree": 0}, "on_each_pair's_order": {"agree": 1, "disagree": 0}, "mean_difference": 0.175, "mean_absolute_difference_as_percent_of_the_mean_size": 22.2, "mean_absolute_difference_in_changes_between_members_as_percent_of_their_mean_size": 9.6}, "rev-vdW-DF2 against r²SCAN+rVV10": {"on_each_member's_sign": {"agree": 2, "disagree": 0}, "on_each_pair's_order": {"agree": 1, "disagree": 0}, "mean_difference": 0.125, "mean_absolute_difference_as_percent_of_the_mean_size": 15.8, "mean_absolute_difference_in_changes_between_members_as_percent_of_their_mean_size": 9.6}, "RPBE against r²SCAN+rVV10": {"on_each_member's_sign": {"agree": 1, "disagree": 1}, "on_each_pair's_order": {"agree": 1, "disagree": 0}, "mean_difference": 0.74, "mean_absolute_difference_as_percent_of_the_mean_size": 93.7, "mean_absolute_difference_in_changes_between_members_as_percent_of_their_mean_size": 23.1}}}]}